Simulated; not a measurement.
{"formula": "ZrCoRhGa", "space_group": "F-43m", "property": "magnetic moments under pressure", "method": {"name": "r²SCAN, from cells of slightly less and more volume with the shape and atoms relaxed, at 0 K", "program": "dft", "known_error": "In our tests of r²SCAN on three strongly magnetic metals, the net moment's fall with pressure was within 12% of the measured one in two of them, but three times too small in YFe₂, and in 29 crystals whose d ln m/d ln V was 1 or more, another meta-GGA found no magnetic order in half, and typically differed by a factor of two in the rest."}, "notes": ["The remaining notes are on the crystal's structure and ground state.", "r²SCAN puts the magnetic metals Cr, Fe and Co too low in energy beside many of their compounds, so one that has been made can seem unstable, most of all where that element is among its competing phases.", "r²SCAN can give a metal moments that are too large, or that the real one lacks, and can choose the wrong order."], "values": {"log_moment_slope_with_log_volume": 1.23, "hydrostatic_bulk_modulus_GPa": 174}, "structure": {"cell": {"a": 6.198}, "sites": [["Zr", "4a", 0, 0, 0], ["Co", "4c", 0.25, 0.25, 0.25], ["Rh", "4d", 0.75, 0.75, 0.75], ["Ga", "4b", 0.5, 0.5, 0.5]], "relaxed_in": "r²SCAN", "starting_structure": "a calculated one from the Open Quantum Materials Database"}, "ground_state": {"method": "r²SCAN", "program": "dft", "energy_above_hull_meV_per_atom": 10, "magnetic_order": "antiferromagnetic"}, "notes_on_the_results": {"notes": ["With 2% less and more volume (steps of 0.02 in ln V), and the shape and atoms relaxed, in the same magnetic order, the pressure changes by +3.63 and −3.32 GPa, which is a bulk modulus of 174 GPa.", "The integral of the spin density's size, which is 0.48 μB per atom, changes by −2.48% when squeezed and by +2.44% when stretched, so d ln m/d ln V is 1.23."]}, "run_times": {"this_property": ["r²SCAN relaxation in a fixed cell, 5 runs (8 atoms, 720 k-points, spin-polarised, 1 step): 12 to 26 s each on 16 vCPUs, summing to 95 s."]}}